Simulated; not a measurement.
{"molecule": "Os(OH)", "what": "How hydroxoosmium ionises, takes up an electron and breaks into ions, in the gas", "formula": "HOOs", "ligands": {"OH": "hydroxo"}, "about": "Each species is calculated as one molecule in vacuum, in its lowest form found. Molecules are chosen to fill series, and some have never been made.", "series": ["The ions of M(OH), in the gas", "The ions of OsX, in the gas", "The ions of Os(OH)ₙ, in the gas", "Ions by the loss of OH from M(OH), in the gas", "Ions by the loss of X from OsX, in the gas", "Ions by the loss of OH from Os(OH)ₙ, in the gas"], "method": {"program": "PySCF 2.15.1, with density fitting. Our own code converges most of its orbitals, by direct minimisation, moves the atoms, and does some of its sums in a faster order.", "structures": "Relaxed in ωB97X-D3(BJ) and def2-TZVP (def2-SVP on C and H past 12 atoms), with core potentials beyond Kr, and with diffuse s and p functions for an anion. Differences of its forces gave the harmonic vibrations. Hirshfeld's charges and spins rest on spherical, spin-restricted Hartree–Fock atoms in their ground configurations, with fractional fillings.", "search": "A neutral's shapes, conformers and spins were searched with the learned potential OrbMol-v2, and then with DFT. Each ion was relaxed in its likely spins, first in def2-SVP, from the neutral's structure, from forms that the potential proposed and, with up to 8 atoms, from stretched and bent ones. It's the lowest form that any start reached, even if its bonds changed. Other isomers weren't searched for, and may lie lower.", "energies": "Differences of single points on those structures, with all electrons and scalar relativity (X2C), in x2c-TZVPPall with diffuse s, p and d functions (on H, x2c-TZVPall with a diffuse s). Each electronic state is the lowest found in ωB97X-D3(BJ), and the other methods start from it. Open shells are unrestricted, and so is a singlet where that was found to lower it. The main method is ωB97M-V, whose VV10 term is added after convergence, and B2GP-PLYP is a double hybrid. Each species has the spin that is lowest in ωB97M-V, unless all three other functionals put another lower. PBE0, and r²SCAN more so, tend to spread a hole or an extra electron too widely, which makes such ions too stable. An anion counts only if it holds its electron, in ωB97M-V and at its own structure, since the energy of one that doesn't depends on the basis.", "CCSD(T)": "On BHandHLYP's determinant of the same state, in x2c-QZVPPall with diffuse s to f functions (on H, x2c-TZVPPall with diffuse s and p). The empty orbitals are cut to the natural ones with fillings over about 10⁻⁴, and MP2 adds the rest. The valence is correlated, with the outer core of groups 1 to 12 and the filled d shell of groups 13 and 14. It isn't extrapolated to a complete basis.", "shared_terms": "Every method's value includes the same spin–orbit shift, from two-component X2C with Boettger's screening, in a split-valence basis, with 30% exact and 70% non-collinear Slater exchange, whose spin part is scaled where a transition metal's spin would otherwise change. In tests that scaling itself lowered a state by up to 0.14 eV (2% of an ionisation energy), and which states had it isn't recorded. The shift can also miss much of a degenerate level's lowering, which matters most in small radicals of heavy metals. Adiabatic values and thresholds are for 0 K, with the same unscaled zero-point energies. Vertical ones have none. An affinity is positive where the anion lies below the neutral.", "neutrals_whose_search_was_refined_in_PBE0-D3(BJ)_in_dft": ["OH"]}, "checks_against_measurements": ["On 24 measured vertical ionisation energies of transition metals' compounds (d⁰ and d¹⁰ halides and oxides, metallocenes and two carbonyls), ωB97M-V is off by a mean of 0.22 eV (2.3%), which passes the limit of 5% that was set beforehand, as do its trends. It had no case like this one, so this counts as unchecked.", "On 23 measured adiabatic ionisation energies of transition metals' compounds (small oxides, carbonyls, Cp compounds and three monofluorides), ωB97M-V is off by a mean of 0.22 eV (2.9%), which passes the limit of 5% that was set beforehand, as do its trends. It had no case like this one, so this counts as unchecked.", "On 36 measured adiabatic electron affinities of transition metals' compounds (mostly oxides and carbonyls, with only two halides), ωB97M-V is off by a mean of 0.20 eV (9.8%), which passes the limit of 12% that was set beforehand, as do its trends. It had no case like this one, so this counts as unchecked.", "On 14 measured vertical detachment energies (two thirds of them of metal halides' closed-shell anions), ωB97M-V is off by a mean of 0.13 eV (2.7%), but that is too few to judge. It gave no value for 1 more. Its mean signed error is -2.0%, and its largest is 0.22 eV. Its differences between related molecules are 17% off, and 5 of the 5 that are clearly not zero have the right sign. The other methods' mean errors are PBE0-D3(BJ) 11.1% on 14, r²SCAN-D4 15.0% on 14, B2GP-PLYP-D3(BJ) 5.4% on 14, CCSD(T) 1.2% on 14.", "On 16 measured thresholds of dissociative ionisation (of halomethanes, three hydrides and three carbonyls), ωB97M-V is off by a mean of 0.25 eV (2.1%), which passes the limit of 3% that was set beforehand, as do its trends. It had no case like this one, so this counts as unchecked.", "Vertical affinities and the other thresholds have no check of their own."], "check_of_the_search": "120 of these molecules, of up to 25 atoms, were drawn at random and calculated again from other starts, with twice the search. Of 63 main-group ones, 59 kept their ionisation energies and adiabatic affinity within 0.05 eV (about 0.5% of an ionisation energy), and in 1 a value changed by over 0.2 eV or only one search found the ion. Of 57 with a transition metal, 54 kept their ionisation energies and adiabatic affinity within 0.05 eV (about 0.5% of an ionisation energy), and in none a value changed by over 0.2 eV or only one search found the ion.", "check_in_a_second_code": "Psi4 1.11 repeated ωB97M-V's single points for 56 small molecules drawn at random, from its own first guess and with no search for the electronic state. Of 99 adiabatic ionisation energies and affinities, 88 agree within 0.02 eV (about 0.2% of an ionisation energy, or 1% of an affinity), and 9 differ by over 0.1 eV. In 8 of those Psi4's total energies are the higher, as they would be if it stopped in a higher state. The median difference is 0.3 meV. ", "doubts": ["Some of these results are doubtful; see the notes after them."], "ionisation": {"vertical_ionisation_energy": {"eV": {"ωB97M-V": 8.43, "PBE0-D3(BJ)": 8.31, "r²SCAN-D4": 8.42, "B2GP-PLYP-D3(BJ)": 8.42, "CCSD(T)": 8.44}, "agreement": "They agree on its sign, and span 0.13 eV (2% of ωB97M-V's).", "of_which_eV": {"spin–orbit": 0.31}}, "adiabatic_ionisation_energy": {"eV": {"ωB97M-V": 8.37, "PBE0-D3(BJ)": 8.25, "r²SCAN-D4": 8.37, "B2GP-PLYP-D3(BJ)": 8.37, "CCSD(T)": 8.41}, "agreement": "They agree on its sign, and span 0.16 eV (2% of ωB97M-V's).", "of_which_eV": {"zero-point": 0.0, "spin–orbit": 0.3}}, "the_ion's_relaxation_from_the_neutral's_structure_in_ωB97M-V_eV": -0.05, "the_orbital_that_is_emptied_in_ωB97M-V": {"percent_on": {"Os 6s": 69, "Os 5d": 29}, "rms_radius_Å": 1.6, "without_that_electron_it_is_a": "quintet"}}, "attachment": {"vertical_electron_affinity": {"eV": {"ωB97M-V": 0.85, "PBE0-D3(BJ)": 0.9, "r²SCAN-D4": 0.89, "B2GP-PLYP-D3(BJ)": 0.85, "CCSD(T)": 1.0}, "agreement": "They agree on its sign, and span 0.15 eV (18% of ωB97M-V's).", "of_which_eV": {"spin–orbit": -0.23}}, "adiabatic_electron_affinity": {"eV": {"ωB97M-V": 1.07, "PBE0-D3(BJ)": 1.07, "r²SCAN-D4": 1.06, "B2GP-PLYP-D3(BJ)": 1.06, "CCSD(T)": 1.24}, "agreement": "They agree on its sign, and span 0.18 eV (17% of ωB97M-V's).", "of_which_eV": {"zero-point": 0.02, "spin–orbit": -0.28}}, "anion's_vertical_detachment_energy": {"eV": {"ωB97M-V": 1.38, "PBE0-D3(BJ)": 1.44, "r²SCAN-D4": 1.44, "B2GP-PLYP-D3(BJ)": 1.45, "CCSD(T)": 1.57}, "agreement": "They agree on its sign, and span 0.19 eV (14% of ωB97M-V's).", "of_which_eV": {"spin–orbit": -0.28}}, "the_ion's_relaxation_from_the_neutral's_structure_in_ωB97M-V_eV": -0.25, "the_extra_electron's_orbital_in_the_relaxed_anion_in_ωB97M-V": {"percent_on": {"Os 6s": 33, "Os 5d": 29, "O 2p": 17, "beyond the free atoms' filled and partly filled shells": 19}, "rms_radius_Å": 1.9, "without_that_electron_it_is_a": "quartet"}}, "breaking": {"a_threshold_is": "The least energy that an electron has to bring, for two parts at rest in their lowest forms. An ion can appear later than that, since no barrier or rate of breaking is calculated, and attachment happens only at the molecule's resonances, which aren't calculated either. A negative threshold means that the step gives out energy. To break a bond into neutrals or an ion pair, an electron usually has to excite the molecule first, which can take several eV more than the energy given. Only the breaks that are listed were calculated, and another, such as one within a ligand or the loss of H2 or HX, may need less.", "breaks": [{"parts": [{"species": "Os", "name": "osmium atom", "spins": {"Os": "quintet", "Os⁺": "sextet", "Os⁻": "quartet"}, "in_ωB97M-V_eV": {"adiabatic ionisation energy": 8.54, "adiabatic electron affinity": 0.75}}, {"species": "OH", "name": "hydroxyl radical", "spins": {"OH": "doublet", "OH⁺": "triplet", "OH⁻": "singlet"}, "in_ωB97M-V_eV": {"adiabatic ionisation energy": 12.98, "adiabatic electron affinity": 1.7}}], "thresholds": [{"bond dissociation energy at 0 K": "Os(OH) → Os + OH", "eV": {"ωB97M-V": 3.56, "PBE0-D3(BJ)": 3.71, "r²SCAN-D4": 4.0, "B2GP-PLYP-D3(BJ)": 3.63, "CCSD(T)": 3.51}, "agreement": "They agree on its sign, and span 0.49 eV (14% of ωB97M-V's).", "of_which_eV": {"zero-point": -0.1, "spin–orbit": 0.33}}, {"dissociative ionisation": "e⁻ + Os(OH) → Os⁺ + OH + 2 e⁻", "eV": {"ωB97M-V": 12.1, "PBE0-D3(BJ)": 11.9, "r²SCAN-D4": 12.23, "B2GP-PLYP-D3(BJ)": 12.03, "CCSD(T)": 11.85}, "agreement": "They agree on its sign, and span 0.38 eV (3% of ωB97M-V's).", "of_which_eV": {"zero-point": -0.1, "spin–orbit": 0.35}, "dissociation_energy_of_Os(OH)⁺_into_these_in_ωB97M-V_eV": 3.73}, {"dissociative ionisation": "e⁻ + Os(OH) → Os + OH⁺ + 2 e⁻", "eV": {"ωB97M-V": 16.54, "PBE0-D3(BJ)": 16.67, "r²SCAN-D4": 17.0, "B2GP-PLYP-D3(BJ)": 16.56, "CCSD(T)": 16.44}, "agreement": "They agree on its sign, and span 0.56 eV (3% of ωB97M-V's).", "of_which_eV": {"zero-point": -0.14, "spin–orbit": 0.33}, "dissociation_energy_of_Os(OH)⁺_into_these_in_ωB97M-V_eV": 8.17}, {"dissociative attachment": "e⁻ + Os(OH) → Os⁻ + OH", "eV": {"ωB97M-V": 2.82, "PBE0-D3(BJ)": 2.69, "r²SCAN-D4": 2.83, "B2GP-PLYP-D3(BJ)": 2.74, "CCSD(T)": 2.6}, "agreement": "They agree on its sign, and span 0.23 eV (8% of ωB97M-V's).", "of_which_eV": {"zero-point": -0.1, "spin–orbit": 0.28}, "dissociation_energy_of_Os(OH)⁻_into_these_in_ωB97M-V_eV": 3.88}, {"dissociative attachment": "e⁻ + Os(OH) → Os + OH⁻", "eV": {"ωB97M-V": 1.86, "PBE0-D3(BJ)": 2.14, "r²SCAN-D4": 2.39, "B2GP-PLYP-D3(BJ)": 1.9, "CCSD(T)": 1.74}, "agreement": "They agree on its sign, and span 0.65 eV (35% of ωB97M-V's).", "of_which_eV": {"zero-point": -0.09, "spin–orbit": 0.33}, "dissociation_energy_of_Os(OH)⁻_into_these_in_ωB97M-V_eV": 2.93}, {"ion pair": "e⁻ + Os(OH) → Os⁺ + OH⁻ + e⁻", "eV": {"ωB97M-V": 10.4, "PBE0-D3(BJ)": 10.32, "r²SCAN-D4": 10.62, "B2GP-PLYP-D3(BJ)": 10.29, "CCSD(T)": 10.07}, "agreement": "They agree on its sign, and span 0.55 eV (5% of ωB97M-V's).", "of_which_eV": {"zero-point": -0.09, "spin–orbit": 0.35}}]}], "notes": ["In ωB97M-V the lowest dissociative ionisation here is e⁻ + Os(OH) → Os⁺ + OH + 2 e⁻, at 12.10 eV. It's the lowest in the other methods too.", "In ωB97M-V the lowest dissociative attachment here is e⁻ + Os(OH) → Os + OH⁻, at 1.86 eV. It's the lowest in the other methods too."]}, "structures": [{"species": "Os(OH)", "spin": "quartet", "⟨S²⟩_in_ωB97M-V": 3.77, "spins_relaxed": ["doublet", "quartet", "sextet"], "starts_relaxed": {"by the learned potential": 30, "by DFT": 15}, "in_ωB97X-D3(BJ)": {"parts": [{"part": "Os", "count": 1, "Hirshfeld_charge_e": 0.1, "Hirshfeld_spin": 2.81}, {"part": "OH", "count": 1, "distances_Å": {"Os–O": 1.841}, "Hirshfeld_charge_e": -0.1, "Hirshfeld_spin": 0.19}], "zero_point_energy_eV": 0.328, "harmonic_wavenumbers_cm⁻¹": "727 749 3814", "atoms_Å": "Os 0.000 0.000 0.000; O 0.626 -0.236 1.715; H 1.249 -0.970 1.792"}}, {"species": "Os(OH)⁺", "spin": "quintet", "⟨S²⟩_in_ωB97M-V": 6.01, "spins_relaxed": ["singlet", "triplet", "quintet", "septet"], "starts_relaxed": {"by the learned potential": 46, "by DFT": 13}, "in_ωB97X-D3(BJ)": {"parts": [{"part": "Os", "count": 1, "Hirshfeld_charge_e": 0.93, "Hirshfeld_spin": 3.65}, {"part": "OH", "count": 1, "distances_Å": {"Os–O": 1.809}, "Hirshfeld_charge_e": 0.07, "Hirshfeld_spin": 0.35}], "zero_point_energy_eV": 0.325, "harmonic_wavenumbers_cm⁻¹": "696 793 3747", "atoms_Å": "Os 0.000 0.000 0.000; O 0.683 -0.310 1.646; H 1.338 -0.995 1.866"}}, {"species": "Os(OH)⁻", "spin": "quintet", "⟨S²⟩_in_ωB97M-V": 6.02, "spins_relaxed": ["singlet", "triplet", "quintet"], "electronic_energies_of_other_low_spins_over_this_one_eV": {"triplet": {"ωB97M-V": 0.43, "PBE0-D3(BJ)": 0.39, "r²SCAN-D4": 0.34, "B2GP-PLYP-D3(BJ)": 0.45}}, "starts_relaxed": {"by the learned potential": 42, "by DFT": 15}, "in_ωB97X-D3(BJ)": {"parts": [{"part": "Os", "count": 1, "Hirshfeld_charge_e": -0.63, "Hirshfeld_spin": 3.79}, {"part": "OH", "count": 1, "distances_Å": {"Os–O": 2.016}, "Hirshfeld_charge_e": -0.37, "Hirshfeld_spin": 0.21}], "zero_point_energy_eV": 0.306, "harmonic_wavenumbers_cm⁻¹": "488 607 3837", "atoms_Å": "Os 0.000 0.000 0.000; O 0.685 -0.207 1.885; H 1.274 -0.967 1.939"}}], "notes_on_the_results": {"doubts": ["The spin–orbit shift, which is only rough for a transition metal's ions, is 0.35 eV for e⁻ + Os(OH) → Os⁺ + OH⁻ + e⁻ (and over 0.3 eV for the vertical ionisation energy and 4 more thresholds)."]}, "run_times": ["search over shapes, conformers and spins, with the learned potential OrbMol-v2 (3 atoms): 17 s on 4 vCPUs (AMD EPYC).", "ωB97X-D3(BJ) relaxations of a neutral species, with its vibrations, and its single points in four functionals and with spin–orbit coupling, and its ions at that structure, its Hartree–Fock orbitals and its dipole in small fields, in PySCF, 3 runs (1 to 3 atoms): 21 to 758 s each on 4 vCPUs (AMD EPYC).", "CCSD(T) in a quadruple-zeta basis, in PySCF, 3 runs (3 atoms): 120 to 306 s each on 8 vCPUs (AMD EPYC).", "search over the ions' shapes, conformers and spins, with the learned potential OrbMol-v2 (3 atoms): 18 s on 4 vCPUs (AMD EPYC).", "ωB97X-D3(BJ) relaxations of a cation, with its vibrations, and its single points in four functionals and with spin–orbit coupling, in PySCF, 3 runs (1 to 3 atoms): 16 to 291 s each on 4 vCPUs (AMD EPYC).", "ωB97X-D3(BJ) relaxations of an anion, with its vibrations, and its single points in four functionals and with spin–orbit coupling, in PySCF, 3 runs (1 to 3 atoms): 16 to 618 s each on 4 vCPUs (AMD EPYC).", "CCSD(T) in a quadruple-zeta basis, in PySCF, 6 runs (1 to 2 atoms): 8 to 84 s each on 4 vCPUs (AMD EPYC)."]}